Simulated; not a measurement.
{"formula": "Ti2GaN", "space_group": "P6_3/mmc", "property": "the elastic constants, and the bulk, shear and Young's moduli", "method": {"name": "small strains, starting from the crystal as relaxed in LAK", "program": "VASP 6.6.1", "run_in": "LAK", "as_run": ["VASP strained the relaxed crystal, in LAK."], "in_general": "The cell is strained slightly along each independent direction, its atoms are relaxed, and the elastic constants are read from the stresses, in the ground state's own method and magnetic order. The moduli are Hill's means for a dense polycrystal at 0 K. They say how a perfect crystal gives at first, and nothing of when it yields or breaks. Our DFT code, VASP or ABINIT gives the forces and stresses, and our own scripts fit the constants to them. Outside our DFT code they also relax the atoms, and they correct VASP's stress for its cutoff."}, "notes": ["VASP strained the relaxed crystal, in LAK."], "structure": {"cell": {"a": 3.021, "c": 13.418}, "sites": [["Ti", "4f", "1/3", "2/3", 0.5869], ["Ga", "2c", "1/3", "2/3", 0.25], ["N", "2a", 0, 0, 0]], "relaxed_in": "LAK", "starting_structure": "a calculated one from the Materials Project"}, "values": {"bulk_modulus_in_GPa": 166, "shear_modulus_in_GPa": 122, "Young's_modulus_in_GPa": 294}, "notes_on_the_results": {"notes": ["Elastic constants in GPa (atoms relaxed under strains of about 2%, x along a and y in the plane of a and b): C₁₁ = 323, C₁₂ = 70.0, C₁₃ = 101, C₃₃ = 302, C₄₄ = 132.", "A polycrystal, by Hill's mean: bulk modulus 166 GPa, shear modulus 122 GPa, Young's modulus 294 GPa, Poisson's ratio 0.20."]}, "run_times": {"this_calculation": ["The learned potential PET-OMat, finite-difference Hessian to precondition DFT's relaxation, 4 runs (8 atoms): 10 to 12 s each on 4 vCPUs (AMD EPYC), summing to 43 s.", "VASP, LAK relaxation in a fixed cell for the elastic constants, 2 runs (8 atoms, 2,420 k-points, 3 steps): 7.6 to 11 min each on 16 vCPUs.", "VASP, LAK relaxation in a fixed cell for the elastic constants, 2 runs (8 atoms, 2,420 k-points, 7 steps): 50 to 75 min each on 32 vCPUs (AMD EPYC).", "Together these used 71 vCPU-hours."]}}